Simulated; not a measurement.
{"formula": "Sr3Zr2Nb2O12", "space_group": "R-3m", "property": "band gap under pressure", "method": {"name": "r²SCAN, from cells of slightly less and more volume with the shape and atoms relaxed, at 0 K", "program": "dft", "known_error": "In our tests of r²SCAN on nine mostly stiff crystals without moments, the gap's dE/d ln V was on average 1.0 eV from the measured one and its dE/dP 7 meV per GPa, though a soft crystal's error per GPa can be many times that."}, "notes": ["The remaining notes are on the crystal's structure and ground state.", "The gap in r²SCAN is typically 20 to 30% too narrow, by our tests."], "structure": {"cell": {"a": 5.764, "c": 27.771}, "sites": [["Sr", "3a", 0, 0, 0], ["Sr", "6c", 0, 0, 0.2494], ["Zr", "6c", 0, 0, 0.3779], ["Nb", "6c", 0, 0, 0.1269], ["O", "9d", 0.5, 0, 0.5], ["O", "9e", 0.5, 0, 0], ["O", "18h", 0.1554, 0.8446, 0.0829]], "relaxed_in": "r²SCAN", "starting_structure": "a calculated one from the Materials Project"}, "values": {"gap_slope_with_pressure_meV_per_GPa": 13.9, "gap_slope_with_log_volume_eV": -2.51, "least_direct_gap_slope_with_log_volume_eV": -2.51, "hydrostatic_bulk_modulus_GPa": 180}, "ground_state": {"method": "r²SCAN", "program": "dft", "energy_above_hull_meV_per_atom": 65, "band_gap_eV": 2.68, "magnetic_order": "none"}, "notes_on_the_results": {"notes": ["With 2% less and more volume (steps of 0.02 in ln V), and the shape and atoms relaxed, the pressure changes by +3.77 and −3.44 GPa, which is a bulk modulus of 180 GPa. Each 1% of volume changes a by 0.33% and c by 0.34%.", "The r²SCAN gap changes by +50 meV when squeezed and by −51 meV when stretched, so dE/d ln V is −2.51 eV and dE/dP is 13.9 meV per GPa.", "The gap stays direct, so the least direct gap has nearly the same slope."]}, "run_times": {"this_property": ["r²SCAN relaxation in a fixed cell, 5 runs (19 atoms, 196 k-points): from 11 s (3 steps) to 18 s (6 steps) on 16 vCPUs (AMD EPYC), summing to 72 s.", "r²SCAN single point with band energies, 3 runs (19 atoms, 32 k-points, bands at 26 k-points): 17 to 18 s each on 4 vCPUs (AMD EPYC), summing to 52 s.", "Together these used 23 vCPU-minutes."]}}